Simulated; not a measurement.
{"formula": "Li2CuF6", "space_group": "Pnnm", "property": "effective masses", "method": {"name": "r²SCAN without spin–orbit coupling or phonons, as the bare bands' conductivity masses, averaged over each edge's carriers at 300 K", "program": "The DFT code and BoltzTraP2 26.3.1"}, "notes": ["A carrier's mass is the harmonic mean over directions.", "The distance to the next band is the least at one k-point, among the states within 0.1 eV of the edge.", "The moments are held in their order, which a real crystal may have lost at 300 K. Another order, even of nearly the same energy, can halve or double a heavy mass.", "Values are capped at 50 mₑ. A heavier mass is only rough, and the interpolation's noise can make it far too light.", "The remaining notes are on the crystal's structure and ground state.", "r²SCAN can choose the wrong magnetic order, or give one to a crystal that really has none."], "caution": "Some of these results are doubtful; see the notes after them.", "values": {"electron_mass_mₑ": 24, "electron_masses_by_direction_mₑ": {"along b": 16, "along a": 18, "along c": "over 50"}, "electron_density_of_states_mass_mₑ": 17, "effective_density_of_conduction_states_at_300_K_per_cm3": 1.7e+21, "distance_to_the_next_conduction_band_of_its_spin_eV": 0.0, "hole_mass_mₑ": 31, "hole_masses_by_direction_mₑ": {"along c": 11, "along a": "over 50", "along b": "over 50"}, "hole_density_of_states_mass_mₑ": 21, "effective_density_of_valence_states_at_300_K_per_cm3": 2.4e+21, "distance_to_the_next_valence_band_of_its_spin_eV": 0.0}, "structure": {"cell": {"a": 4.703, "b": 4.889, "c": 8.344}, "sites": [["Li", "4e", 0, 0, 0.2073], ["Cu", "2c", 0, 0.5, 0], ["F", "4g", 0.2117, 0.2059, 0], ["F", "8h", 0.2166, 0.6671, 0.1582]], "relaxed_in": "r²SCAN", "starting_structure": "a calculated one from the Alexandria database"}, "ground_state": {"method": "r²SCAN", "program": "dft", "energy_above_hull_meV_per_atom": 24, "magnetic_order": "antiferromagnetic", "kind_of_order_is_decided_in_this_method": false}, "notes_on_the_results": {"notes": ["Electrons: 16.5 mₑ along b, 17.8 along a and 95 along c, with a harmonic mean of 23.6. Their density-of-states mass, with all bands and valleys, is 16.6 mₑ. At the edge's own wavevector, the next band of its spin lies 0.02 eV higher. Among the states within 0.1 eV of the edge, that vertical distance falls to zero.", "Holes: 11.4 mₑ along c, 180 along a and 180 along b, with a harmonic mean of 30.5. Their density-of-states mass, with all bands and valleys, is 21.2 mₑ. At the edge's own wavevector, the next band of its spin lies 0.04 eV lower. Among the states within 0.1 eV of the edge, that vertical distance falls to zero.", "The gap of these bands, 0.59 eV, is well under HSE06's, 2.17, but HSE06 can overstate the gaps of such compounds, so either may be the nearer.", "The real crystal may be a metal, without these band edges.", "The magnetic cell is twice as large as the crystal's primitive cell. That folds the bands, so the next band can be the same one, brought from another wavevector.", "The remaining notes are on the crystal's structure and ground state.", "The crystal's relaxation began in space group P2_1/c with 18 atoms in the primitive cell, and ended within 0.03 Å of the higher symmetry of space group Pnnm.", "The magnetic order is undecided, since the lowest states are too close to rank with confidence.", "Without a U, the gap in r²SCAN of a compound with moments on an open d shell can be several times too narrow."], "on_the_method": {"known_error": "We have no test on magnets or on bands as narrow as its electrons' and holes', whose masses depend strongly on the functional, and whose real carriers often hop as small polarons."}}, "run_times": {"this_property": ["r²SCAN single point with band energies, 4 runs (36 atoms, 96 k-points, spin-polarised): from 54 s to 77 s (both of those: bands at 320 k-points) on 16 vCPUs, summing to 4.6 min.", "BoltzTraP2, band interpolation and Boltzmann transport (36 atoms, 8 bands, 337 irreducible k-points): 4 s on 4 vCPUs (AMD EPYC).", "Together these used 74 vCPU-minutes."]}}